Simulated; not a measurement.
{"formula": "CuFeRhO4", "space_group": "P4_122", "property": "orbital make-up of the electronic states", "method": {"name": "r²SCAN+U (U = 3 eV on Cu and 2.5 eV on Fe), with Löwdin's projections of the states", "program": "our DFT code", "known_error": "In our tests on eleven compounds of Cr to Ni, VASP's U, which acts on other orbitals than our DFT code's, gave the d states 1 to 9 points more of the valence edge, in one made the lowest empty state another band's, and moved the d states' centre up by up to 0.4 eV and the anion's p down by up to 0.6 in the five where those were compared, while another choice of orbitals often changes a share by 10 to 60% of itself."}, "notes": ["Our DFT code projects the states on free atoms' orbitals, made orthogonal by Löwdin's method, and our own script averages over energy, so counts and shares are approximate.", "A shell's centre is the mean energy of the middle 80% of its filled states, over all its element's atoms, and its marks are the means around their 10% and 90% points. Its count includes its share of the bonds, so a formally empty shell has one too.", "What a shell has below the lowest energy that is counted, as in the 2s bands of N, O and F, is left out, so its count can be short.", "Energies are from the valence-band top, and states are counted down to −12 eV. A shell may have gaps between its marks, so its centre is a mean and needn't be a level. Weight in a distant band can pull a mark far out, and the centre too.", "The U lowers the filled states of the shell that it acts on and raises the empty ones, so these figures depend on its size.", "The shares of the highest filled and the lowest empty state are means over any states that are degenerate with them. Those within 0.3 eV can differ, since a flatter band nearby can outweigh that state.", "The rest of the states lies in shells that aren't named, such as most elements' outer s, or in no orbital, as between the atoms. Most metals' empty p shells aren't projected on, so their neighbours' counts and shares take in part of that weight.", "The remaining notes are on the crystal's structure and ground state.", "In our tests on ten oxides and oxychlorides of divalent Cu, the gap in r²SCAN with a U missed measured ones by 0.4 eV on average, and was from 1.0 too narrow to 0.4 too wide.", "r²SCAN+U can choose the wrong magnetic order, or give one to a crystal that really has none.", "Where Cu is beyond divalent, the gap and the moments can be false: r²SCAN with a U gave both to LaCuO₃, whose films are paramagnetic metals (Wang et al., arXiv:2504.07369, 2025)."], "caution": "The crystal's structure or ground state is in some doubt; see the notes after the results.", "structure": {"cell": {"a": 6.161, "c": 7.868}, "sites": [["Cu", "4c", 0.2545, 0.2545, 0.375], ["Fe", "4a", 0, 0.2489, 0], ["Rh", "4b", 0.5, 0.2463, 0], ["O", "8d", 0.0309, 0.2476, 0.744], ["O", "8d", 0.2495, 0.4635, 0.0073]], "relaxed_in": "r²SCAN+U (U = 3 eV on Cu and 2.5 eV on Fe)", "starting_structure": "a calculated one from the Open Quantum Materials Database"}, "values": {"filled_shells": {"Cu 3d": {"electrons_per_atom": 9.3, "centre_eV": -3.88, "lower_mark_eV": -6.1, "upper_mark_eV": -2.1}, "Fe 3d": {"electrons_per_atom": 5.7, "centre_eV": -6.73, "lower_mark_eV": -8.2, "upper_mark_eV": -2.8}, "Rh 4d": {"electrons_per_atom": 7.3, "centre_eV": -2.59, "lower_mark_eV": -6.5, "upper_mark_eV": -0.4}, "O 2p": {"electrons_per_atom": 5.1, "centre_eV": -4.45, "lower_mark_eV": -7.0, "upper_mark_eV": -1.5}}, "shares_within_0.3_eV_of_the_valence_band_top_percent": {"Rh 4d": 57, "O 2p": 33, "Cu 3d": 5, "Fe 3d": 3, "the rest": 2}, "shares_within_0.3_eV_of_the_conduction_band_bottom_percent": {"Cu 3d": 58, "O 2p": 26, "Rh 4d": 11, "Fe 3d": 1, "the rest": 4}, "shares_of_the_highest_filled_state_percent": {"Rh 4d": 62, "O 2p": 33, "Cu 3d": 2, "the rest": 2}, "shares_of_the_lowest_empty_state_percent": {"Cu 3d": 67, "O 2p": 24, "Rh 4d": 5, "Fe 3d": 1, "the rest": 4}, "other_spins_edge_below_the_valence_band_top_eV": 0.09, "other_spins_edge_above_the_conduction_band_bottom_eV": 1.01, "top_and_bottom_have_opposite_spins": true}, "ground_state": {"method": "r²SCAN+U", "program": "our DFT code", "energy_above_hull_meV_per_atom": 43, "magnetic_order": "ferrimagnetic"}, "notes_on_the_results": {"notes": ["The remaining notes are on the crystal's structure and ground state.", "The electrons with a U may settle in several states, and this is the lowest that a search found in this cell."]}, "run_times": {"this_property": ["Our DFT code, r²SCAN+U single point with density of states (28 atoms, 100 k-points, 567-point k-mesh for the density of states, spin-polarised): 5.0 min on 16 vCPUs (Intel Xeon)."]}}